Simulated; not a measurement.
{"subject": "Diffusion of one Os adatom on TiN(111), with a full layer of F in the places of the next N", "series": ["Adatoms on TiN(111), with a full layer of F in the places of the next N, in which the adatom changes"], "substrate": "The cell has Ti₄₈F₁₂N₃₆O₁₂ and one adatom, in 10.35 × 10.35 Å at 120°, and is 24.9 Å high. The slab was cut from the bulk crystal, with 7 atomic layers, of which 4 are Ti. The lowest 3 are held at the bulk's places. A held layer of O covers its back. Its lattice constants are r²SCAN+rVV10's. The full, ordered layer is an idealised ending. The clean slab was relaxed in each semilocal method, also from one random shake, which found nothing lower by over 0.02 eV.", "method": {"r²SCAN+rVV10": "Plane-wave PAW in the DFT code, with a cutoff of 570 eV (the middle of a smooth one), 3 × 3 k-points centred on Γ, Gaussian smearing of 0.15 eV extrapolated to zero, and a dipole correction. Sites and saddles were run without spin, unless a test of each found a lower magnetic state. Each site and saddle is converged to 0.03 eV/Å on DFT's own forces, and each saddle's DFT curvature along its path is negative or nearly zero, unless a doubt says otherwise. Forces had an SCF tolerance of 1e-6 eV an atom, which is looser than the default. Each energy had the default, and the program's search for lower electronic states.", "rev-vdW-DF2": "Converged in the same way in the same cell, with a cutoff of 510 eV. Its points began at r²SCAN+rVV10's, and it had no search of its own for other sites or paths.", "RPBE": "Converged in the same way in the same cell, with a cutoff of 510 eV. Its points began at r²SCAN+rVV10's, and it had no search of its own for other sites or paths.", "search": "The learned potential PET-MAD-S v1.6.0 and then PET-OMAD-S v1.0.0, corrected to this case's 7 r²SCAN+rVV10 points, proposed the structures. From 6 unlike places it found 1 site and traced 2 paths between sites. Exchange with the surface's atoms isn't covered. Every energy here is DFT's, but which sites a saddle joins, and the stability of each point in other directions, rest on that corrected potential. Two uncorrected potentials also relaxed starts on and between the surface's caps, and gave no new low site.", "left_out": "The energies have no zero-point or thermal part, and no spin–orbit coupling. The cell is neutral, and the surface has no defects but those named."}, "known_errors": ["Against 87 measured barriers on flat faces, mostly of metals, r²SCAN+rVV10's median error is 26% (0.08 eV), more often too high than too low, which misses our mark of 20%. Between cases that share an adatom or a substrate and differ by over 0.1 eV, it has the right order in 169 of 186 pairs, with a mean error of 47% of the mean difference. The measurements have errors too, and those of different laboratories sometimes differ severalfold. Only 9 of them aren't on metals (Ge(001), Si(001), TiO2(110), graphene), and there the median error is 31% (0.09 eV), or 26% in PBEsol.", "Against 26 measured adsorption energies of metal atoms, nearly all on metals, r²SCAN+rVV10's median error is 26% (0.53 eV; always guessing the measured median gives 15%), and it binds too strongly in 21. That misses our mark of 10%.", "A harder search from other starts, begun on another potential, was made for 19 random cases of this sort (4 slower ones, on the less symmetric faces above all, had not ended, and may do worse). It changed 1 of 18 barriers by over 0.03 eV (+0.12 eV), and 3 more had a value in only one of the searches. Rearranged structures are only met by chance, and it met one over 0.1 eV below the usual search's lowest in 4 of those cases. In one its lowest site was 0.1 eV (3%) lower.", "Thicker or wider slabs of this sort weren't tried with an adatom."], "meanings": "An adsorption energy is from the clean slab and the free atom, and is negative where the atom binds. A barrier for hopping is the highest saddle on the lowest route that was found from the adatom's lowest site to a copy of it, less that site's energy. A structure counts as rearranged, and not as a site, if an atom of the slab has left its place, or if the adatom lies over 2 Å below where it would touch the slab from above (by covalent radii). The capping F isn't counted in that height, so a site may lie between the caps or under them. At a site no such F has come off the slab.", "doubts": ["Some of these results are doubtful; see the notes after them."], "energies_eV": {"adsorption energy": {"r²SCAN+rVV10": -3.083, "rev-vdW-DF2": -3.305, "RPBE": -2.277}, "adsorption energy in the rearranged structure": {"r²SCAN+rVV10": -4.735}}, "not_found": ["r²SCAN+rVV10 has no barrier for hopping in the easiest direction, as the paths that were tried lead down into a rearranged structure."], "agreement_between_methods": ["The adsorption energy spans 1.028 eV among these 3 methods, or 36% of their mean size.", "They agree on the sign of each energy that more than one of them gives."], "sites_and_saddles_in_r²SCAN+rVV10": {"lowest site": {"nearest_neighbours_A": "2 F at 2.07, 1 Ti at 2.19, 2 Ti at 2.58", "height_over_the_clean_slab's_outermost_atom_A": 0.6, "most_displaced_atom_of_the_slab": "F, by 0.88 Å", "adatom's_Bader_charge_e": -0.1, "adatom's_Hirshfeld_moment_muB": 0.0, "change_in_the_work_function_eV": -0.03, "atoms_around_the_adatom_A": "Os 0.00 0.00 0.00; F -0.09 -2.06 0.00; F -0.08 2.06 0.00; Ti 1.11 0.00 -1.90; Ti -1.38 -1.40 -1.67; Ti -1.38 1.40 -1.67; F -2.73 0.00 -0.51; F 2.99 0.00 -0.69; N -0.67 0.00 -3.00; Ti 0.99 -2.88 -1.74; Ti 0.99 2.88 -1.74; N 1.97 -1.53 -2.96; N 1.97 1.53 -2.96; F -2.43 -2.99 -0.65; F -2.43 2.99 -0.65; F 2.79 -2.97 -0.60; F 2.79 2.97 -0.60"}, "rearranged structure": {"energy_over_the_lowest_site_eV": -1.652, "nearest_neighbours_A": "1 F at 1.90, 3 Ti at 2.35", "height_over_the_clean_slab's_outermost_atom_A": 0.66, "most_displaced_atom_of_the_slab": "F, by 2.56 Å, with its neighbours 1 Os at 1.90 Å", "adatom's_Bader_charge_e": -0.5, "adatom's_Hirshfeld_moment_muB": 0.0, "change_in_the_work_function_eV": 1.01, "atoms_around_the_adatom_A": "Os 0.00 0.00 0.00; F 0.00 0.00 1.90; Ti 0.81 1.40 -1.70; Ti -1.62 0.00 -1.70; Ti 0.81 -1.40 -1.70; F -2.70 1.55 -0.70; F 0.01 3.11 -0.70; F 2.69 1.57 -0.70; F -2.70 -1.55 -0.70; F 0.01 -3.12 -0.70; F 2.69 -1.57 -0.70; N -0.85 1.48 -2.95; N 1.71 0.00 -2.95; N -0.85 -1.48 -2.95; Ti -1.74 3.01 -1.92; Ti -1.74 -3.01 -1.92; Ti 3.47 0.00 -1.92"}}, "clean_surface": {"work_function_eV": {"r²SCAN+rVV10": 4.28, "rev-vdW-DF2": 4.67, "RPBE": 4.54}, "top_layer's_d_band_centre_from_the_Fermi_level_eV": {"r²SCAN+rVV10": {"Ti": 0.63}}}, "free_atom": {"moment_muB": {"r²SCAN+rVV10": 4.0, "rev-vdW-DF2": 4.0, "RPBE": 4.0}}, "notes_on_the_results": {"doubts": ["The search met a structure in which the atom has gone beneath the surface, or displaced or reacted with its atoms, and which is 1.65 eV lower in r²SCAN+rVV10. So any barriers are those of a metastable adatom, and the barrier to that structure, which wasn't calculated, may be lower."]}, "run_times": ["r²SCAN+rVV10 relaxation of a clean slab (108 atoms): 615 s on 16 vCPUs (AMD EPYC).", "search for sites and paths on the learned potential PET-MAD-S v1.6.0 (109 atoms): 217 s on 8 vCPUs (Intel Xeon).", "r²SCAN+rVV10 single points that steer the search in the DFT code (109 atoms): 31 s on one H100.", "search for sites and paths on the learned potential PET-OMAD-S v1.0.0, corrected to the DFT points so far, 2 runs (109 atoms): 167 to 281 s each on 8 vCPUs (AMD EPYC, Intel Xeon).", "r²SCAN+rVV10 points that settle a minimum, and its search for lower states, in the DFT code, 2 runs (109 atoms): 54 to 62 s each on one H100.", "search for sites between the caps, on the learned potential PET-MAD-S v1.6.0 (109 atoms): 88 s on 16 vCPUs (AMD EPYC).", "search for sites between the caps, on the learned potential PET-OMAD-S v1.0.0 (109 atoms): 109 s on 16 vCPUs (AMD EPYC).", "r²SCAN+rVV10 single point of a clean slab, with the search for lower states, in the DFT code (108 atoms): 613 s on 16 vCPUs (AMD EPYC).", "r²SCAN+rVV10 states of a free atom in the DFT code (1 atoms): 363 s on 8 vCPUs (AMD EPYC).", "rev-vdW-DF2 relaxation of a clean slab, 2 runs (108 atoms): 41 to 285 s each on 16 vCPUs (AMD EPYC).", "rev-vdW-DF2 single point of a clean slab, with the search for lower states, in the DFT code (108 atoms): 246 s on 16 vCPUs (AMD EPYC).", "rev-vdW-DF2 states of a free atom in the DFT code (1 atoms): 53 s on 8 vCPUs (AMD EPYC).", "rev-vdW-DF2 points that settle a minimum, and its search for lower states, in the DFT code (109 atoms): 60 s on one H100.", "RPBE relaxation of a clean slab, 2 runs (108 atoms): 29 to 284 s each on 16 vCPUs (AMD EPYC).", "RPBE single point of a clean slab, with the search for lower states, in the DFT code (108 atoms): 239 s on 16 vCPUs (AMD EPYC).", "RPBE states of a free atom in the DFT code (1 atoms): 70 s on 8 vCPUs (AMD EPYC).", "RPBE points that settle a minimum, and its search for lower states, in the DFT code (109 atoms): 40 s on one H100."]}